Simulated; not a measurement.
{"formula": "PdPb2", "space_group": "I4/mcm", "property": "relaxed structure and ground state", "method": {"name": "RPBE", "program": "dft", "in_general": "The crystal is relaxed with density functional theory in a plane-wave PAW code, using RPBE, a GGA functional, with spin. DFT starts from a learned potential's guess (PET-MAD or PET-OMat) where that lies near the starting structure, and from the starting structure too where the guess goes far. A few collinear magnetic orders are tried wherever a moment survives, and the relaxation keeps the starting symmetry unless such an order lowers it. All this is at 0 K, for perfectly ordered crystals, without zero-point energy, spin–orbit coupling, a Hubbard U or long-range dispersion forces."}, "structure": {"cell": {"a": 7.096, "c": 6.023}, "sites": [["Pd", "4a", 0, 0, 0.25], ["Pb", "8h", 0.1632, 0.6632, 0]], "relaxed_in": "RPBE", "starting_structure": "a measured one from the Crystallography Open Database", "before_relaxation": {"space_group": "I4/mcm", "cell": {"a": 6.865, "c": 5.844}, "sites": [["Pd", "4a", 0, 0, 0.25], ["Pb", "8h", 0.1636, 0.6636, 0]]}}, "values": {"volume_Å3_per_atom": 25.27, "density_g_per_cm3": 11.41, "formation_energy_eV_per_atom": -0.191, "band_gap_eV": 0.0, "magnetic_order": "none"}, "measured": ["Measured at an unlisted temperature: a = 6.865 Å and c = 5.844 Å (Havinga et al., Journal of the Less-Common Metals 27, 169, 1972; COD 1524520). The relaxed volume is 10.1% larger. In the measured cell, the relaxed fractional coordinates put every atom within 0.01 Å of its measured place."], "notes_on_the_results": {"notes": ["Relaxed PdPb₂: space group I4/mcm, 6 atoms in the primitive cell, 25.27 Å³ per atom, 11.41 g/cm³", "Neighbours: Pd has 2 Pd at 3.01 Å and 8 Pb at 3.05 Å. Pb has 4 Pd at 3.05 Å and 11 Pb at 3.28 to 3.80 Å.", "Formation energy: −0.191 eV per atom, from fcc Pd (space group Fm-3m, ferromagnetic in RPBE, unlike the real metal) and fcc Pb (space group Fm-3m).", "Magnetism: no moments. No lower state came from starting with parallel or opposed spins.", "Band gap (RPBE): none, so it is a metal. The density of states at the Fermi level, averaged over about 0.1 eV, is 0.56 per eV per atom."]}, "run_times": {"this_calculation": ["RPBE single point, 10 runs: from 3 s (6 atoms, 6×6×6 k-mesh, light settings) to 24 s (12 atoms, 108 k-points, spin-polarised, light settings) on 4 vCPUs, summing to 2.0 min.", "RPBE single point (12 atoms, 108 k-points, spin-polarised, light settings): 7 s on 16 vCPUs (AMD EPYC).", "RPBE relaxation, 2 runs (6 atoms): 21 s (256 k-points, 5 steps) and 32 s (576 k-points, 4 steps) on 4 vCPUs (Intel Xeon).", "RPBE single point with band energies (6 atoms, 7×7×7 k-mesh, bands at 146 k-points): 23 s on 4 vCPUs (Intel Xeon).", "Together these used 15 vCPU-minutes."]}}